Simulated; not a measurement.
{"formula": "CsTbSe4", "space_group": "P4/nbm", "property": "band gap", "method": {"name": "HSE06, without phonons or spin–orbit coupling", "program": "our DFT code", "known_error": "In our tests on six semiconductors with 4f electrons in the core, HSE06's gap was narrower than the measured one, mostly an edge of absorption, by 0.35 eV on average and by up to 0.6."}, "notes": ["HSE06's band edges were sought on its k-mesh, at points where the ground state's bands lie at or near their edges, and where its own levels pointed to a narrower gap. So a place that symmetry doesn't fix is usually taken from those bands, and is only rough.", "Real 4f levels can lie within the gap, and absorb light below it.", "Coordinates of k are in the reciprocal axes of the conventional cell.", "The remaining notes are on the crystal's structure and ground state.", "Tb is calculated as trivalent, with its 4f electrons held in the core, so their moment and levels are left out. Its PAW file is pslibrary's, regenerated with an added f projector that was set by agreement with VASP."], "values": {"band_gap_eV": 1.25, "gap_type": "indirect", "valence_top_at": "Γ", "conduction_bottom_at": "near k = (0.27, 0.27, 0.03)", "least_direct_gap_eV": 1.94, "least_direct_gap_at": "Γ"}, "structure": {"origin_choice": 2, "cell": {"a": 6.273, "c": 8.912}, "sites": [["Cs", "2a", 0.25, 0.25, 0], ["Tb", "2b", 0.25, 0.25, 0.5], ["Se", "8m", 0.1147, 0.8853, 0.3087]], "relaxed_in": "r²SCAN+rVV10", "starting_structure": "a calculated one from the Alexandria database"}, "ground_state": {"method": "r²SCAN+rVV10", "program": "our DFT code", "energy_above_hull_meV_per_atom": 0, "band_gap_eV": 0.76, "magnetic_order_without_4f_moments": "none"}, "run_times": {"this_property": ["Our DFT code, HSE06 single point with band energies (12 atoms, 75 k-points, bands at 5 k-points): 2.3 min on 16 vCPUs (AMD EPYC)."]}}